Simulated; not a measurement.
{"formula": "Nb2Ni2GeSi", "space_group": "Pmc2_1", "property": "relaxed structure and formation energy", "method": {"name": "r²SCAN", "program": "dft", "known_error": "On alloys and other crystals with few anions or none in our tests, it missed measured formation enthalpies by 0.05 eV per atom and volumes by 1.5% on average. Its competing phases and elements may have used any of our builds. Put on one zero, their energies agreed within 0.13 meV per atom in nine of ten, but about one magnetic run in fifty ended in another state."}, "notes": ["A learned potential took the relaxation's first steps, and DFT finished it. No distortion of lower symmetry was looked for, except any that an order of spins or orbitals brings, so the crystal may be unstable against one.", "The hull is built from a list of measured and predicted phases of these elements, in the same method. Most of those were relaxed by a learned potential and then loosely by DFT, which in a few left the potential's cell as it was.", "In our tests the cohesive energies of 22 transition metals missed by 0.4 eV per atom on average, and a compound carries its elements' errors in proportion.", "The states at the Fermi level are averaged over about 0.1 eV.", "A label such as Nb1 counts that element's sites, in the structure's order.", "Our list of phases has no other structure of this formula, so none was compared."], "values": {"formation_energy_eV_per_atom": -0.642, "energy_above_hull_meV_per_atom": 0, "cohesive_energy_eV_per_atom": 5.76, "band_gap_eV": 0.0, "states_at_fermi_level_per_eV_per_atom": 0.6, "unenhanced_sommerfeld_coefficient_mJ_per_K2_per_mol_of_atoms": 1.42, "density_g_per_cm3": 8.12, "volume_Å3_per_atom": 13.77, "magnetic_order": "none", "dimensions_of_bonding": 3, "is_polar": true, "nearest_neighbours_Å": {"Ni–Si": 2.28, "Ni–Ge": 2.35, "Nb–Si": 2.63}, "neighbours": {"Nb1": "4 Si (2 at 2.67 and 2 at 2.68 Å), 1 Ge at 2.67 Å, 6 Ni (2 at 2.76, 1 at 2.82 and 3 at 2.87 Å) and 4 Nb (2 at 3.12 and 2 at 3.30 Å)", "Nb2": "1 Si at 2.63 Å, 4 Ge (2 at 2.67 and 2 at 2.68 Å), 6 Ni at 2.86 to 2.98 Å and 4 Nb (2 at 3.12 and 2 at 3.31 Å)", "Ni1": "2 Si at 2.28 Å, 2 Ge at 2.39 and 2.42 Å, 6 Nb (1 at 2.82, 2 at 2.86 and 3 at 2.87 Å) and 2 Ni at 2.85 Å [distorted cuboctahedron]", "Ni2": "2 Si at 2.34 Å, 2 Ge at 2.35 Å, 6 Nb at 2.76 to 2.98 Å and 2 Ni at 2.85 Å [distorted cuboctahedron]", "Ge": "4 Ni (2 at 2.35, 1 at 2.39 and 1 at 2.42 Å) and 5 Nb (3 at 2.67 and 2 at 2.68 Å)", "Si": "4 Ni (2 at 2.28 and 2 at 2.34 Å) and 5 Nb (1 at 2.63, 2 at 2.67 and 2 at 2.68 Å)"}, "shortest_distances_of_other_pairs_Å": {"Ge–Ge": 3.65, "Si–Si": 3.66, "Ge–Si": 3.7}, "lowest_mixture_of_other_formulas": [{"formula": "NbNiGe", "space_group": "Pnma", "share_of_atoms": 0.5, "formation_energy_eV_per_atom": -0.529, "structure_is_from": "the Materials Project"}, {"formula": "NbNiSi", "space_group": "Pnma", "share_of_atoms": 0.5, "formation_energy_eV_per_atom": -0.756, "structure_is_from": "the Materials Project"}], "energy_above_that_mixture_meV_per_atom": 0}, "structure": {"cell": {"a": 3.707, "b": 7.119, "c": 6.26}, "sites": [["Nb", "2a", 0, 0.0724, 0], ["Nb", "2b", 0.5, 0.4239, 0.037], ["Ni", "2a", 0, 0.3108, 0.36], ["Ni", "2b", 0.5, 0.1743, 0.6688], ["Ge", "2a", 0, 0.3676, 0.7359], ["Si", "2b", 0.5, 0.1336, 0.2981]], "relaxed_in": "r²SCAN", "before_relaxation": {"source": "a guess, made by putting other elements into another crystal's structure, and relaxing or resizing it with learned potentials", "space_group": "Pmc2_1", "cell": {"a": 3.703, "b": 7.165, "c": 6.255}, "sites": [["Nb", "2a", 0, 0.0728, 0], ["Nb", "2b", 0.5, 0.423, 0.0379], ["Ni", "2a", 0, 0.3108, 0.3602], ["Ni", "2b", 0.5, 0.1743, 0.6691], ["Ge", "2a", 0, 0.3675, 0.7362], ["Si", "2b", 0.5, 0.1333, 0.2993]]}}, "notes_on_the_results": {"notes": ["The formation energy is relative to bcc Nb, ferromagnetic fcc Ni, diamond Ge and diamond Si.", "The relaxed crystal is itself among the listed phases, one built by analogy with a form of Mn₂Ni₂GeSi.", "No lower state came from starting with parallel or opposed spins."]}, "run_times": {"relaxation_and_ground_state": ["The learned potential PET-OMat, first guess at the structure, which DFT may not use (12 atoms): 8 s on 4 vCPUs (AMD EPYC).", "r²SCAN single point, 7 runs (12 atoms): from 17 s (192 k-points, light settings) to 38 s (540 k-points) on 4 vCPUs (AMD EPYC), summing to 3.5 min.", "r²SCAN single point, 4 runs (spin-polarised, light settings): from 13 s (12 atoms, 192 k-points) to 23 s (24 atoms, 96 k-points) on 16 vCPUs (AMD EPYC), summing to 69 s.", "r²SCAN relaxation (12 atoms, 240 k-points, 5 steps): 14 s on 16 vCPUs (AMD EPYC).", "r²SCAN single point with band energies (12 atoms, 280 k-points, bands at 246 k-points): 21 s on 16 vCPUs (AMD EPYC).", "Together these used 42 vCPU-minutes."]}}